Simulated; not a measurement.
{"property": "how strain changes a point defect's energies", "host": "B2 NiAl", "formula": "NiAl", "defect": "Sc on a site of Ni", "symbol": "Sc_Ni", "method": "Plane-wave PAW DFT, in a supercell of 128 sites with 6×6×6 k-points, Methfessel–Paxton smearing of 0.2 eV and the defect's own symmetry, at 0 K and without vibrations, dispersion or spin–orbit coupling. It started on that site and was rattled and relaxed, and no other site was searched. PBEsol relaxed the atoms to 0.005 eV/Å without strain, and to 0.01 at each strain of the series. r²SCAN and RPBE each moved the atoms again, without strain. Each method has its own lattice and elastic constants, and its cutoff's middle is 390 eV in PBEsol, 570 eV in r²SCAN and 390 eV in RPBE. Each relaxed cell was searched for lower electronic states of that symmetry. A strained one starts from the unstrained structure and magnetic order, so another form may come lower under strain. Dipoles come from the stress less the perfect supercell's, averaged over the defect's own symmetry.", "known_error": "On about 4×4×4 k-points the main method (PBEsol, or RPBE in Fe, Co and Ni) missed 63 measured volumes of solutes and vacancies in elemental metals by just over 25% of their mean size on average, with every clear sign right, which narrowly fails a mark that was set beforehand. It was worst in iron and for both vacancies that were checked, whose contractions came out about twice the measured ones. No compound was checked. The series' departures from straight lines depend on the k-mesh, and are unsure.", "definitions": "Strain and stress are positive in tension. The conventional cell's a lies along x and its b in the plane of x and y, and tensors are listed as xx, yy, zz, yz, xz and xy. The elastic dipole is minus the formation energy's slope in the strain, with the atoms' chemical potentials fixed. The relaxation volume is that energy's slope in the pressure, where 1 Å³ is 6.24 meV/GPa. It's the crystal's change of volume at a fixed number of sites. An atom's listed neighbours are only its nearest, and may leave out bonds that are over about a tenth longer. Under biaxial strain the crystal is a film on the named plane with a free face, and under uniaxial stress a bar along the named direction with free sides, both by linear elasticity.", "notes": [], "host_crystal": {"space_group": "Pm-3m", "a_b_c_Å": {"PBEsol": [2.862, 2.862, 2.862], "r²SCAN": [2.864, 2.864, 2.864], "RPBE": [2.916, 2.916, 2.916]}, "volume_per_atom_Å3": {"PBEsol": 11.72, "r²SCAN": 11.74, "RPBE": 12.4}, "bulk_modulus_GPa": {"PBEsol": 173, "r²SCAN": 176, "RPBE": 149}, "elastic_constants_in_PBEsol_GPa": {"C11": 225, "C12": 147, "C44": 128}}, "structure_in_PBEsol": {"point_group_within_0.04_Å": "m-3m", "in_words": "One Sc has 8 Al at 2.66 Å and 6 Ni at 2.81 Å, and lies on a site of Ni, which in the perfect crystal has 8 neighbours at a mean 2.48 Å.", "nearest_atoms_Å": ["Sc 0.00 0.00 0.00", "Al 1.54 1.54 1.54", "Al -1.54 1.54 1.54", "Al 1.54 1.54 -1.54", "Al -1.54 1.54 -1.54", "Al -1.54 -1.54 1.54", "Al 1.54 -1.54 1.54", "Al -1.54 -1.54 -1.54", "Al 1.54 -1.54 -1.54", "Ni 0.00 0.00 2.81", "Ni 2.81 0.00 0.00", "Ni -2.81 0.00 0.00", "Ni 0.00 0.00 -2.81", "Ni 0.00 2.81 0.00", "Ni 0.00 -2.81 0.00"]}, "Bader_charges_and_volumes_in_PBEsol": "Sc +1.11 e and 10.5 Å³; the perfect host's Al +1.74 e and 6.2 Å³; the perfect host's Ni -1.74 e and 17.2 Å³", "elastic_dipole_eV": {"PBEsol": [14.7, 14.7, 14.7, 0.0, 0.0, 0.0], "r²SCAN": [15.7, 15.7, 15.7, 0.0, 0.0, 0.0], "RPBE": [13.8, 13.8, 13.8, 0.0, 0.0, 0.0]}, "relaxation_volume_Å3": {"PBEsol": 13.6, "r²SCAN": 14.3, "RPBE": 14.8}, "slopes_of_the_formation_energy": {"meV_per_%_of_biaxial_strain": {"(0 0 1)": {"PBEsol": -102, "r²SCAN": -113, "RPBE": -95}}, "meV_per_%_of_strain_under_uniaxial_stress": {"[1 0 0]": {"PBEsol": -31, "r²SCAN": -35, "RPBE": -29}}}, "agreement_of_the_methods": "Each of the defect's volumes and slopes has 3 methods. Of the 3 that aren't close to zero, they agree on every sign, and their range is a median 16% of the largest size.", "series_in_PBEsol": {"hydrostatic_pressure": {"volume_change_%": [-1.5, 0.0, 1.5], "pressure_GPa": [2.68, 0.0, -2.5], "defect": {"change_in_formation_energy_meV": [223, 0, -218], "mean_distance_from_Sc_to_its_8_nearest_Al_Å": [2.647, 2.662, 2.677]}}, "biaxial_strain_on_(0 0 1)": {"strain_%": [-2.0, -1.0, 0.0, 1.0, 2.0], "stress_GPa": [-3.42, -1.75, 0.0, 1.86, 3.87], "volume_change_per_unit_strain": 0.69, "defect": {"change_in_formation_energy_meV": [144, 86, 0, -120, -269], "mean_distance_from_Sc_to_its_8_nearest_Al_Å": [2.649, 2.655, 2.662, 2.671, 2.68]}}, "uniaxial_stress_along_[1 0 0]": {"strain_%": [-1.0, 0.0, 1.0], "stress_GPa": [-1.16, 0.0, 1.02], "volume_change_per_unit_strain": 0.21, "defect": {"change_in_formation_energy_meV": [24, 0, -37], "mean_distance_from_Sc_to_its_8_nearest_Al_Å": [2.66, 2.662, 2.665]}}}, "run_times": ["PBEsol relaxation, in the DFT code (128 atoms): 65 s on 32 vCPUs (AMD EPYC 9755).", "PBEsol relaxation and search for lower states of the perfect supercell, in the DFT code (128 atoms): 56 s on 32 vCPUs (AMD EPYC).", "PBEsol relaxation and search for lower states, in the DFT code (128 atoms): 84 s on 32 vCPUs (AMD EPYC).", "PBEsol relaxations and searches for lower states under strain of the perfect supercell, in the DFT code, 3 runs (128 atoms): 116 to 393 s each on 32 vCPUs (AMD EPYC).", "PBEsol relaxations and searches for lower states under strain, in the DFT code, 3 runs (128 atoms): 202 to 775 s each on 32 vCPUs (AMD EPYC, Intel Xeon).", "r²SCAN relaxation and search for lower states of the perfect supercell, in the DFT code (128 atoms): 123 s on 32 vCPUs (AMD EPYC).", "r²SCAN relaxation and search for lower states, in the DFT code (128 atoms): 394 s on 32 vCPUs (Intel Xeon).", "RPBE relaxation and search for lower states of the perfect supercell, in the DFT code (128 atoms): 76 s on 32 vCPUs (AMD EPYC).", "RPBE relaxation and search for lower states, in the DFT code (128 atoms): 108 s on 32 vCPUs (Intel Xeon)."]}